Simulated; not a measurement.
{"formula": "K3Al2H9", "space_group": "P6_3/mmc", "property": "spin–orbit splittings at the band edges", "method": {"name": "r²SCAN with spin–orbit coupling", "program": "dft", "known_error": "In our tests on 11 semiconductors with no atom heavier than tellurium, r²SCAN's split-off energies were typically 5% under the measured ones (in Carrier and Wei, arXiv:cond-mat/0403409), while its gaps are usually too narrow, and its spin splittings have had only one test against measurement (Sakano et al., arXiv:1205.3005)."}, "notes": ["The bands, and so the gap, were made self-consistent with spin–orbit coupling, with no atom moved.", "The crystal has an inversion, which with time reversal keeps every level twofold, so no band's spins are split.", "Coordinates of k are in the reciprocal axes of the conventional cell.", "The remaining notes are on the crystal's structure and ground state.", "The gap in r²SCAN is typically 20 to 30% too narrow, by our tests."], "structure": {"cell": {"a": 5.676, "c": 14.085}, "sites": [["K", "2b", 0, 0, 0.25], ["K", "4f", "1/3", "2/3", 0.0782], ["Al", "4f", "1/3", "2/3", 0.6586], ["H", "6h", 0.5316, 0.0632, 0.25], ["H", "12k", 0.1844, 0.3688, 0.601]], "relaxed_in": "r²SCAN", "starting_structure": "a calculated one from the Alexandria database"}, "values": {"r²SCAN_gap_without_the_coupling_eV": 3.59, "r²SCAN_gap_with_the_coupling_eV": 3.59, "valence_top_at": "M", "conduction_bottom_at": "near k = (0, 0, 0.29)", "valence_spin_splitting_meV": 0, "valence_spin_splitting_coefficient_α_eV_Å": 0, "conduction_spin_splitting_meV": 0, "conduction_spin_splitting_coefficient_α_eV_Å": 0}, "ground_state": {"method": "r²SCAN", "program": "dft", "energy_above_hull_meV_per_atom": 0, "magnetic_order": "none"}, "notes_on_the_results": {"notes": ["Without the coupling, neither edge is a threefold level that lies clear of the other bands, so no split-off energy is given."]}, "run_times": {"this_property": ["r²SCAN+SOC single point with band energies (28 atoms, 32 k-points, with a search for the band edges over many further k-points): 14 s on 16 vCPUs (Intel Xeon)."]}}